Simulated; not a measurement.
{"formula": "Ba5(BO3)3F", "space_group": "Pnma", "property": "formation and cohesive energy", "units": {"formation energy": "eV per atom", "cohesive energy": "eV per atom"}, "notes": ["The measured volume is a single paper's, mostly at room temperature, and other papers' can differ from it by 1 or 2%.", "These energies are for 0 K, without zero-point motion, and without spin–orbit coupling unless their method names it.", "The starting structure is a measured one from the Crystallography Open Database, with 72 atoms in the primitive cell.", "A method without structure_from relaxed the crystal itself. Its time sums all of its runs on this crystal, with any search of magnetic orders. A method with structure_from starts from that ground state, whose runs its time leaves out, and so does one with relaxed_again_from, which then relaxes the crystal by its own method. Runs on elements and free atoms, which many crystals share, are mostly left out too. Machines differ, so like runs' times can differ severalfold. K-points are counted before symmetry."], "calculated": {"the local density approximation": [{"method": "LDA", "program": "our DFT code", "notes": ["Its PAW files were made for PBE, and in tests two programs' LDA formation energies typically differed by 0.01 eV per atom, and by 0.02 in oxides."], "values": {"formation energy": -3.202}, "volume_above_measured_percent": -5.7, "vCPU_hours": 0.57, "longest_run": "Our DFT code, LDA single point with band energies (72 atoms, 12 k-points, bands at 28 k-points): 51 s on 16 vCPUs (AMD EPYC)"}], "GGAs": [{"method": "BLYP", "program": "our DFT code", "values": {"formation energy": -3.034}, "volume_above_measured_percent": 8.2, "vCPU_hours": 0.53, "longest_run": "Our DFT code, BLYP single point with band energies (72 atoms, 12 k-points, bands at 28 k-points): 35 s on 16 vCPUs (AMD EPYC)"}, {"method": "PBE", "program": "VASP 6.6.1", "values": {"formation energy": -2.903}, "volume_above_measured_percent": 3.5}, {"method": "PBE", "program": "our DFT code", "values": {"formation energy": -2.901}, "volume_above_measured_percent": 3.6, "vCPU_hours": 0.48, "longest_run": "Our DFT code, PBE single point with band energies (72 atoms, 12 k-points, bands at 28 k-points): 31 s on 16 vCPUs (AMD EPYC)"}, {"method": "PBEsol", "program": "our DFT code", "values": {"formation energy": -2.964}, "volume_above_measured_percent": -1.6, "vCPU_hours": 0.93, "longest_run": "Our DFT code, PBEsol single point with band energies (72 atoms, 12 k-points, bands at 28 k-points): 1.8 min on 16 vCPUs (Intel Xeon)"}, {"method": "PBEsol", "program": "VASP 6.6.1", "values": {"formation energy": -2.968}, "volume_above_measured_percent": -1.6}, {"method": "revPBE", "program": "our DFT code", "values": {"formation energy": -2.774}, "volume_above_measured_percent": 7.4, "vCPU_hours": 0.55, "longest_run": "Our DFT code, revPBE single point with band energies (72 atoms, 12 k-points, bands at 28 k-points): 35 s on 16 vCPUs (AMD EPYC)"}, {"method": "RPBE", "program": "our DFT code", "values": {"formation energy": -2.767}, "volume_above_measured_percent": 8.7, "vCPU_hours": 0.53, "longest_run": "Our DFT code, RPBE single point with band energies (72 atoms, 12 k-points, bands at 28 k-points): 32 s on 16 vCPUs (AMD EPYC)"}], "GGAs with dispersion forces": [{"method": "BEEF-vdW", "program": "VASP 6.6.1", "values": {"formation energy": -2.972}, "volume_above_measured_percent": 4.9}, {"method": "optB86b-vdW", "program": "VASP 6.6.1", "values": {"formation energy": -3.079}, "volume_above_measured_percent": -0.9}, {"method": "optB88-vdW", "program": "VASP 6.6.1", "values": {"formation energy": -3.162}, "volume_above_measured_percent": 0.2}, {"method": "PBE+D3", "program": "our DFT code", "values": {"formation energy": -2.975}, "volume_above_measured_percent": 0.5, "vCPU_hours": 0.66, "longest_run": "Our DFT code, PBE+D3 single point (72 atoms, 12 k-points, spin-polarised): 40 s on 16 vCPUs (Intel Xeon)"}, {"method": "rev-vdW-DF2", "program": "VASP 6.6.1", "values": {"formation energy": -3.065}, "volume_above_measured_percent": -0.4}, {"method": "revPBE+D3", "program": "our DFT code", "values": {"formation energy": -2.908}, "volume_above_measured_percent": 1.5, "vCPU_hours": 0.68, "longest_run": "Our DFT code, revPBE+D3 single point with band energies (72 atoms, 12 k-points, bands at 28 k-points): 60 s on 16 vCPUs (Intel Xeon)"}, {"method": "rVV10", "program": "VASP 6.6.1", "values": {"formation energy": -3.081}, "volume_above_measured_percent": 1.7}, {"method": "vdW-DF-cx", "program": "VASP 6.6.1", "values": {"formation energy": -3.024}, "volume_above_measured_percent": -1.7}, {"method": "vdW-DF2", "program": "VASP 6.6.1", "values": {"formation energy": -3.208}, "volume_above_measured_percent": 7.2}, {"method": "vdW-DF3-opt2", "program": "VASP 6.6.1", "values": {"formation energy": -3.094}, "volume_above_measured_percent": -1.1}], "meta-GGAs": [{"method": "LAK", "program": "VASP 6.6.1", "values": {"formation energy": -3.138}, "volume_above_measured_percent": 2.9}, {"method": "MS2", "program": "VASP 6.6.1", "values": {"formation energy": -2.972}, "volume_above_measured_percent": 0.1}, {"method": "revTPSS", "program": "VASP 6.6.1", "notes": ["In our tests this functional took one or more elements, which it isn't run on, to energies that seem too low by over 0.1 eV per atom. A compound could do the same."], "values": {"formation energy": -2.923}, "volume_above_measured_percent": 0.9}, {"method": "r²SCAN", "program": "our DFT code", "values": {"formation energy": -3.139, "cohesive energy": 6.21}, "volume_above_measured_percent": 0.5, "vCPU_hours": 0.69, "longest_run": "Our DFT code, r²SCAN single point with band energies (72 atoms, 12 k-points, bands at 28 k-points): 54 s on 16 vCPUs (AMD EPYC)"}, {"method": "r²SCAN", "program": "VASP 6.6.1", "values": {"formation energy": -3.14, "cohesive energy": 6.18}, "volume_above_measured_percent": 0.6}, {"method": "r²SCAN", "program": "ABINIT 10.8.3", "notes": ["With this program's PAW files, the formation energies of some oxides, nitrides and fluorides lay 0.04 to 0.07 eV per atom from another program's in tests."], "values": {"formation energy": -3.1}, "volume_above_measured_percent": 1.8}, {"method": "r²SCAN+D3", "program": "our DFT code", "values": {"formation energy": -3.177}, "volume_above_measured_percent": -0.9, "vCPU_hours": 0.77, "longest_run": "Our DFT code, r²SCAN+D3 single point with band energies (72 atoms, 12 k-points, bands at 28 k-points): 66 s on 16 vCPUs (Intel Xeon)"}, {"method": "r²SCAN+D4", "program": "our DFT code", "values": {"formation energy": -3.171}, "volume_above_measured_percent": -0.5, "vCPU_hours": 0.7, "longest_run": "Our DFT code, r²SCAN+D4 single point (72 atoms, 36 k-points): 38 s on 16 vCPUs (Intel Xeon)"}, {"method": "r²SCAN+rVV10", "program": "our DFT code", "values": {"formation energy": -3.19, "cohesive energy": 6.33}, "volume_above_measured_percent": -1.6, "vCPU_hours": 0.78, "longest_run": "Our DFT code, r²SCAN+rVV10 single point with band energies (72 atoms, 12 k-points, bands at 28 k-points): 74 s on 16 vCPUs (AMD EPYC)"}, {"method": "SCAN", "program": "VASP 6.6.1", "values": {"formation energy": -3.169}, "volume_above_measured_percent": -0.3}], "hybrid functionals": [{"method": "B3LYP", "program": "our DFT code", "values": {"formation energy": -3.164}, "volume_above_measured_percent": 5.1, "vCPU_hours": 1.8, "longest_run": "Our DFT code, B3LYP relaxation (72 atoms, 4 k-points, 6 steps): 92 s on 32 vCPUs (AMD EPYC)"}, {"method": "HSE06", "program": "our DFT code", "values": {"formation energy": -3.0}, "volume_above_measured_percent": 1.3, "vCPU_hours": 1.7, "longest_run": "Our DFT code, HSE06 relaxation (72 atoms, 4 k-points, 6 steps): 93 s on 32 vCPUs (AMD EPYC)"}, {"method": "HSE06", "program": "VASP 6.6.1", "values": {"formation energy": -3.005}, "volume_above_measured_percent": 1.3}, {"method": "HSE06+D3", "program": "our DFT code", "values": {"formation energy": -3.104}, "volume_above_measured_percent": -2.9, "vCPU_hours": 1.8, "longest_run": "Our DFT code, HSE06+D3 relaxation (72 atoms, 4 k-points, 5 steps): 94 s on 32 vCPUs (AMD EPYC)"}, {"method": "HSEsol", "program": "our DFT code", "values": {"formation energy": -3.069}, "volume_above_measured_percent": -2.3, "vCPU_hours": 10, "longest_run": "Our DFT code, HSEsol relaxation (72 atoms, 4 k-points, 9 steps): 16 min on 32 vCPUs (AMD EPYC)"}, {"method": "PBE0", "program": "our DFT code", "values": {"formation energy": -3.02}, "volume_above_measured_percent": 1.2, "vCPU_hours": 3.2, "longest_run": "Our DFT code, PBE0 relaxation (72 atoms, 4 k-points, 6 steps): 3.8 min on 32 vCPUs (AMD EPYC)"}, {"method": "r²SCAN0", "program": "our DFT code", "values": {"formation energy": -3.182}, "volume_above_measured_percent": -0.5, "vCPU_hours": 2.0, "longest_run": "Our DFT code, r²SCAN0 relaxation (72 atoms, 4 k-points, 5 steps): 1.7 min on 32 vCPUs (AMD EPYC)"}, {"method": "r²SCANh", "program": "our DFT code", "values": {"formation energy": -3.157}, "volume_above_measured_percent": 0.1, "vCPU_hours": 2.0, "longest_run": "Our DFT code, r²SCANh relaxation (72 atoms, 4 k-points, 5 steps): 2.1 min on 32 vCPUs (Intel Xeon)"}]}, "without_a_value": [{"methods": ["AM05 in VASP"], "why": "It ran, and gave no value of this that we count. Its report says: Elemental O couldn't be calculated in AM05, so there is no formation energy."}, {"methods": ["r²SCAN-L in VASP"], "why": "Our set-up doesn't run it."}, {"methods": ["OFR2 in VASP"], "why": "Our set-up doesn't run it."}]}